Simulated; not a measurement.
{"formula": "Nb5Mn4P4", "space_group": "I4/m", "property": "surface energy and work function", "of": {"face": "(1 2 1)", "termination": "Mn, with P at 0.51 Å and Mn at 0.99 Å beneath it as cut"}, "method": {"name": "r²SCAN on a slab", "program": "dft", "known_error": "In our r²SCAN tests on four faces of Fe and Ni, work functions were 0.25 to 1.0 eV too low, and Fe's mean surface energy matched measurement; other magnets' are untested."}, "notes": ["The slab was started in the crystal's magnetic order, and no other was tried at the face.", "The surface stress is rough: in our test on one face of a metal, it went from 0.8 to 1.9 N/m with the mesh and the thickness.", "The moments are sizes, for each element's outermost atoms, however deep those lie. Each is within a sphere whose radius is about 0.4 of its atom's shortest bond, so a change in that bond at the face changes the value by that alone.", "The cut isn't flat, but goes round some atoms.", "The slab is bare and stoichiometric. A learned potential (PET-OMat) chose its cut and starting positions, from which r²SCAN relaxed it. A reconstruction may have been missed, and no other thickness was tried.", "The remaining notes are on the crystal's structure and ground state.", "r²SCAN can give a metal moments that are too large, or that the real one lacks, and can choose the wrong order."], "caution": "The crystal's structure or ground state is in some doubt; see the notes after the results.", "values": {"surface_energy_J_per_m2": 2.07, "work_function_eV": 3.75, "tensile_surface_stress_averaged_over_directions_N_per_m": 1.4, "outer_atoms_move_out_from_slab_middle_A": {"Mn": 0.02}, "moment_within_spheres_of_topmost_atoms_μB": {"Mn": 3.51}, "their_moment_within_spheres_in_the_crystal_μB": {"Mn": 2.4}}, "structure": {"cell": {"a": 10.09, "c": 3.522}, "sites": [["Nb", "2a", 0, 0, 0], ["Nb", "8h", 0.301, 0.3722, 0], ["Mn", "8h", 0.102, 0.5799, 0], ["P", "8h", 0.0588, 0.2523, 0]], "relaxed_in": "r²SCAN", "starting_structure": "a guess, made by putting other elements into another crystal's structure, and relaxing or resizing it with learned potentials", "slab": {"atoms": 104, "thickness_A": 11.1, "surface_cell": {"a": 8.88, "b": 14.7, "gamma": 97.8}}}, "ground_state": {"method": "r²SCAN", "program": "dft", "energy_above_hull_meV_per_atom": 8, "magnetic_order": "antiferromagnetic"}, "notes_on_the_results": {"notes": ["The cut breaks 20.1 Nb–Nb (2.95 to 3.52 Å), 15.5 Nb–Mn (2.84 to 2.99 Å), 15.5 Nb–P (2.57 to 2.65 Å), 7.7 Mn–Mn (2.52 to 2.59 Å) and 6.2 Mn–P (2.30 Å) bonds per nm², for the two new faces together.", "The remaining notes are on the crystal's structure and ground state.", "In its magnetic order, a distortion strains the crystal by up to 0.5% and shifts atoms by up to 0.03 Å, which is averaged out in the structure that is given."]}, "run_times": {"this_property": ["The learned potential PET-OMat, first guess at the structure, which DFT may not use (26 atoms): 12 s on 4 vCPUs (AMD EPYC).", "The learned potential PET-OMat, screening and relaxations of candidate slabs, 4 runs: from 51 s (at most 96 atoms, 1 face) to 1.8 min (at most 125 atoms, 3 faces) on 16 vCPUs, summing to 5.4 min.", "r²SCAN relaxation in a fixed cell, 5 runs (spin-polarised, cell with vacuum): from 2.2 min (26 atoms, 55 k-points, 6 steps) to 8.8 min (78 atoms, 22 k-points, 7 steps) on 16 vCPUs, summing to 28 min.", "r²SCAN single point, 10 runs (spin-polarised): from 92 s (26 atoms, 672 k-points) to 7.8 min (78 atoms, 48 k-points, cell with vacuum) on 16 vCPUs (AMD EPYC), summing to 34 min.", "Together these used 18 vCPU-hours.", "These runs were for 5 cuts of its faces together."]}}